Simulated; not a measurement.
{"formula": "MgSiN2", "space_group": "Pna2_1", "property": "point defect", "of": {"defect": "N on Si's site"}, "method": {"name": "HSE06 supercell at one k-point, with the atoms held where r²SCAN left them after a search in PBEsol, and corrected for its size", "program": "VASP 6.6.1, with our DFT code for the band gap and the permittivities, and pydefect 0.10.1 for the correction", "known_error": "This sort of defect wasn't checked systematically, but donors' levels deeper than 0.1 eV were 0.3 eV from measured ones on average, and anion vacancies' 0.5 eV."}, "notes": ["Charges from +1 to −3 were calculated, in a supercell of 64 atoms whose images lie 9.7 Å apart. There, at one mean-value k-point, away from Γ, VASP relaxed 18 defect structures with PBEsol, and then, with r²SCAN, the best at each charge that the defect held. A relaxation stops, often at its first step in the second functional, once it is predicted to gain under 4 meV more in the first or 8 meV in the second, and that gain is counted. One that runs out of steps may have up to 50 meV left. The size correction (after Kumagai and Oba) uses a static permittivity of 7.5 to 9.3 by axis.", "Only the nearest neighbours are listed, so longer bonds may be left out.", "The remaining notes are on the crystal's structure and ground state.", "The gap in r²SCAN is typically 20 to 30% too narrow, by our tests."], "caution": "Some of these results are doubtful; see the notes after them.", "structure": {"cell": {"a": 5.271, "b": 6.454, "c": 4.985}, "sites": [["Mg", "4a", 0.0846, 0.1228, 0], ["Si", "4a", 0.0701, 0.6255, 0.0124], ["N", "4a", 0.0484, 0.5953, 0.3594], ["N", "4a", 0.1094, 0.1557, 0.423]], "relaxed_in": "r²SCAN", "starting_structure": "a calculated one from the Materials Project"}, "values": {"host_band_gap_eV": 5.53, "stable_charges": null, "transition_levels": [{"charges": "+1/0", "above_valence_band_eV": 1.86, "below_conduction_band_eV": 3.67}, {"charges": "0/-1", "above_valence_band_eV": 2.83, "below_conduction_band_eV": 2.7}, {"charges": "-1/-2", "above_valence_band_eV": null, "below_conduction_band_eV": null}, {"charges": "-2/-3", "above_valence_band_eV": null, "below_conduction_band_eV": null}]}, "ground_state": {"method": "r²SCAN", "program": "our DFT code", "energy_above_hull_meV_per_atom": 0, "magnetic_order": "none"}, "notes_on_the_results": {"notes": ["VASP then ran HSE06 on five of the defect's structures and on the perfect cell, with the atoms held. Those are the states that were stable in r²SCAN or might become so, and the hybrid hasn't tested any other charge. The valence-band top is the perfect cell's highest level, moved by r²SCAN's step from its k-point to the true top, and the gap of 5.5 eV is HSE06's by our DFT code.", "The study in r²SCAN has these doubts. A separate search, for the crystal's doping limits, found this defect lower, with a formation energy at the valence-band top of 23.79 eV at a charge of −4 and 30.78 eV at −5. So which charges are stable isn't settled, nor is any level or energy that this undercuts. The hybrid ran only on its structures, so a level beside a charge of −2, −3, −4 and −5 isn't settled here either.", "As the Fermi level rises through the gap, the defect's charge seems to go from +1 to 0, then −1, then −2, then −3. (+1/0) lies 1.86 eV above the valence-band top and 3.67 eV below the conduction-band bottom. (0/−1) lies 2.83 eV above the valence-band top and 2.70 eV below the conduction-band bottom. (−1/−2) isn't settled, and came out 4.17 eV above the valence-band top and 1.36 eV below the conduction-band bottom. (−2/−3) isn't settled, and came out 4.92 eV above the valence-band top and 0.62 eV below the conduction-band bottom.", "Counting from the valence-band top, the study from r²SCAN's energies, in the same gap, has (+1/0) at 1.84 eV; (0/−1) at 2.86 eV; (−1/−2) at 3.98 eV; (−2/−3) at 5.02 eV. Not all of that study's levels are settled.", "At a charge of +1, it has 4 N at 1.49 to 1.56 Å, where Si had 4 N at 1.73 to 1.76 Å. At a charge of 0, with one unpaired electron and 64% of the atoms' spin on one N, it has 3 N at 1.42 Å, where Si had 4 N at 1.73 to 1.76 Å, and lies 0.6 Å off the site. At a charge of −1, it has 3 N at 1.50 Å, where Si had 4 N at 1.73 to 1.76 Å, and lies 1.0 Å off the site. At a charge of −2, with one unpaired electron and 65% of the atoms' spin on one N, it has 2 N at 1.43 to 1.46 Å, where Si had 4 N at 1.73 to 1.76 Å, and lies 1.2 Å off the site. At a charge of −3, it has 2 N at 1.50 Å, where Si had 4 N at 1.73 to 1.76 Å, and lies 1.3 Å off the site, and one N atom has moved 0.7 Å away from the defect's site.", "HSE06 often makes so wide a gap too narrow, by a few tenths of an eV or, in the widest, by over 2 eV, so levels may lie further from one edge or both than is given, and one just inside the true gap may be missed.", "The remaining notes are on the crystal's structure and ground state.", "Learned potentials relaxed some other structures of this formula and put them higher, and DFT didn't calculate them, so one may still be lower."]}, "run_times": {"this_property": ["Our DFT code, r²SCAN single point (16 atoms, 72 k-points): 8 s on 4 vCPUs (Intel Xeon).", "Our DFT code, HSE06 single point with band energies (16 atoms, 36 k-points, bands at 1 k-point): 19 s on 16 vCPUs (AMD EPYC).", "Our DFT code, r²SCAN single point with band energies (16 atoms, 108 k-points, bands at 4 k-points): 9 s on 4 vCPUs (AMD EPYC).", "Our DFT code, r²SCAN DFPT Γ-point phonons, permittivity and Born charges with their ground state (16 atoms, 72 k-points, 288-point k-mesh for the field's response in a reduced basis): 4.5 min on 16 vCPUs (AMD EPYC).", "pydefect, finite-size charge corrections, 23 runs: 1 to 3 s each on 4 vCPUs, summing to 45 s.", "Its runs, timed or not, include those on the perfect crystal, and the semilocal search for the defect's structures."]}}